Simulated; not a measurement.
{"formula": "Sr2Bi2O2Te3", "space_group": "C2/m", "property": "spin–orbit splittings at the band edges", "method": {"name": "r²SCAN with spin–orbit coupling", "program": "dft", "known_error": "In our tests on 11 semiconductors with no atom heavier than tellurium, r²SCAN's split-off energies were typically 5% under the measured ones (in Carrier and Wei, arXiv:cond-mat/0403409), while its gaps are usually too narrow, and its spin splittings have had only one test against measurement (Sakano et al., arXiv:1205.3005)."}, "notes": ["The bands, and so the gap, were made self-consistent with spin–orbit coupling, with no atom moved.", "The crystal has an inversion, which with time reversal keeps every level twofold, so no band's spins are split.", "Coordinates of k are in the reciprocal axes of the conventional cell.", "The remaining notes are on the crystal's structure and ground state.", "Without spin–orbit coupling, the gap in r²SCAN+rVV10 of a compound of Pb, Bi or Po can be far wider than the real one, as it is in PbTe and Bi₂Te₃.", "With spin–orbit coupling a gap in r²SCAN+rVV10 is usually too narrow, so it needn't be nearer the real one than the gap without."], "values": {"r²SCAN_gap_without_the_coupling_eV": 1.07, "r²SCAN_gap_with_the_coupling_eV": 0.71, "valence_top_at": "zone-boundary point k = (1, 0, 0)", "conduction_bottom_at": "zone-boundary point k = (1, 0, 0)", "valence_spin_splitting_meV": 0, "valence_spin_splitting_coefficient_α_eV_Å": 0, "conduction_spin_splitting_meV": 0, "conduction_spin_splitting_coefficient_α_eV_Å": 0}, "structure": {"cell": {"a": 14.221, "b": 4.276, "c": 9.644, "beta": 121.12}, "sites": [["Sr", "4i", 0.1212, 0, 0.4098], ["Bi", "4i", 0.3101, 0, 0.8599], ["O", "4i", 0.3119, 0, 0.6419], ["Te", "2a", 0, 0, 0], ["Te", "4i", 0.3726, 0, 0.2793]], "relaxed_in": "r²SCAN+rVV10", "starting_structure": "a calculated one, made by putting other elements into a structure from the Materials Project or the Crystallography Open Database and relaxing it with the learned potential PET-OMat"}, "ground_state": {"method": "r²SCAN+rVV10", "program": "dft", "energy_above_hull_meV_per_atom": 0, "magnetic_order": "none"}, "notes_on_the_results": {"notes": ["Without the coupling, neither edge is a threefold level that lies clear of the other bands, so no split-off energy is given."]}, "run_times": {"this_property": ["r²SCAN single point, 2 runs (9 atoms): 11 s (48 k-points) and 17 s (189 k-points) on 4 vCPUs (AMD EPYC).", "r²SCAN single point with band energies, 3 runs (9 atoms, 48 k-points): from 16 s (bands at 30 k-points) to 20 s (bands at 57 k-points) on 4 vCPUs (AMD EPYC), summing to 56 s.", "r²SCAN+SOC single point with band energies (9 atoms, 48 k-points, with a search for the band edges over many further k-points): 13 s on 16 vCPUs (AMD EPYC).", "Together these used 9.1 vCPU-minutes."]}}